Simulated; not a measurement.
{"formula": "RbTlNpF6", "space_group": "P-31c", "property": "relaxed structure and formation energy", "method": {"name": "r²SCAN+U (U = 1 eV on Np)", "program": "dft", "known_error": "On 18 oxides and halides of Np and Pu in our tests, each left out of the fit of its elements' energies, it missed measured formation enthalpies by 0.04 eV per atom on average, but, partly against estimated enthalpies, it put some halides 0.05 to 0.27 too low."}, "notes": ["A learned potential took the relaxation's first steps, and DFT finished it. No distortion of lower symmetry was looked for, except any that an order of spins or orbitals brings, so the crystal may be unstable against one.", "The values with spin–orbit coupling rest on a further run, with no atom moved and the spins started along c. All the others leave it out.", "The hull is built from a list of measured and predicted phases of these elements, in the same method. Most of those were relaxed by a learned potential and then loosely by DFT, which in a few left the potential's cell as it was.", "The energies of the metals with a U, and of O₂, F₂ and Cl₂, each have a shift that is fitted to measured formation enthalpies.", "In our tests on halides, partly against estimated enthalpies, the method favoured trivalent Np too much, by up to 0.25 eV per atom, which bears on the energy above the hull.", "The formation energy is relative to bcc Rb, hcp Tl, Np's fitted energy and F₂'s fitted energy.", "Our list of phases has no other structure of this formula, so none was compared.", "The moments on neptunium are the spins alone, without the orbital moment, which opposes the spin and is usually as large or larger. The real moments on neptunium, and their order, may be quite different, or they may vanish.", "Neptunium has no stable isotope, so this crystal is radioactive.", "The formation energy isn't corrected for spin–orbit coupling.", "In our tests on NpO₂ and PuO₂, the gap in r²SCAN+U was 0.9 to 1.4 eV too narrow (against the measured gaps in McCleskey et al., J. Appl. Phys. 113, 013515, 2013).", "With spin–orbit coupling a gap in r²SCAN+U is usually too narrow, so it needn't be nearer the real one than the gap without.", "r²SCAN+U can choose the wrong magnetic order, or give one to a crystal that really has none."], "caution": "Some of these results are doubtful; see the notes after them.", "values": {"formation_energy_eV_per_atom": -3.287, "energy_above_hull_meV_per_atom": 64, "band_gap_eV": 2.89, "gap_is_direct": true, "least_direct_gap_eV": 2.89, "density_g_per_cm3": 5.62, "volume_Å3_per_atom": 21.03, "magnetic_order": "ferromagnetic", "kind_of_order_is_decided_in_this_method": false, "net_moment_μB_per_formula_unit": 3.0, "band_gap_with_spin_orbit_eV": 2.65, "dimensions_of_bonding": 3, "is_polar": false, "nearest_neighbours_Å": {"Np–F": 2.17, "Tl–F": 2.79, "Rb–F": 2.86}, "neighbours": {"Rb": "6 F at 2.86 Å", "Tl": "6 F at 2.79 Å", "Np": "6 F at 2.17 Å [NpF₆ octahedron, angles 85 to 94°]", "F": "1 Np at 2.17 Å, 1 Tl at 2.79 Å and 1 Rb at 2.86 Å"}, "lowest_mixture_of_other_formulas": [{"formula": "Tl2NpF6", "space_group": "Cmcm", "share_of_atoms": 0.5, "formation_energy_eV_per_atom": -3.09, "structure_is_from": "the Materials Project"}, {"formula": "Rb2NpF6", "space_group": "Cmcm", "share_of_atoms": 0.5, "formation_energy_eV_per_atom": -3.613, "structure_is_by_analogy": true}], "energy_above_that_mixture_meV_per_atom": 64}, "structure": {"cell": {"a": 6.939, "c": 9.08}, "sites": [["Rb", "2c", "1/3", "2/3", 0.25], ["Tl", "2b", 0, 0, 0], ["Np", "2d", "2/3", "1/3", 0.25], ["F", "12i", 0.0711, 0.3995, 0.6218]], "relaxed_in": "r²SCAN+U (U = 1 eV on Np)", "before_relaxation": {"source": "a calculated one from the Alexandria database", "space_group": "P-31c", "cell": {"a": 6.966, "c": 9.542}, "sites": [["Rb", "2c", "1/3", "2/3", 0.25], ["Tl", "2b", 0, 0, 0], ["Np", "2d", "2/3", "1/3", 0.25], ["F", "12i", 0.0728, 0.4008, 0.6275]]}}, "notes_on_the_results": {"notes": ["The lowest orders that were compared lie within 1 meV per magnetic atom of each other, so in this method the crystal would order only below about 10 K, if at all, unless other pairs of spins couple more strongly.", "Through its 6 F, Tl shares corners with 6 Np. Through its 6 F, Np shares corners with 6 Tl. That count leaves out Rb.", "The magnetic order is undecided, since the lowest states are too close to rank with confidence.", "Occupations of the f shells' natural orbitals, out of 1 for each spin, with U = 1 eV on Np: Np, majority 1.00 × 3, 0.12, 0.11 × 2, 0.00 and minority 0.10, 0.09 × 2, 0.03 × 3, 0.00. These 5f orbitals are found without spin–orbit coupling, which would mix them, so the real states are combinations of them.", "The electrons with a U may settle in several states, and this is the lowest that a search found in this cell.", "The band gap is direct, at Γ. Both edges of the gap belong to the majority spin. The conduction bands are as low at M, to within 0.01 eV."]}, "run_times": {"relaxation_and_ground_state": ["The learned potential PET-OMat, first guess at the structure, which DFT may not use (18 atoms): 6 s on 4 vCPUs (AMD EPYC).", "r²SCAN+U single point, 11 runs (18 atoms): from 29 s (24 k-points, light settings) to 14 min (24 k-points, spin-polarised) on 4 vCPUs (Intel Xeon), summing to 41 min.", "r²SCAN+U single point, 4 runs (36 atoms, 12 k-points, spin-polarised, light settings): 27 to 51 s each on 16 vCPUs (Intel Xeon), summing to 2.4 min.", "r²SCAN+U search for the lowest filling of the orbitals, 2 runs (18 atoms, 12 k-points, spin-polarised, light settings): 33 s to 8.2 min each on 4 vCPUs (Intel Xeon).", "r²SCAN+U relaxation, 4 runs (18 atoms, spin-polarised): from 26 s (24 k-points, 2 steps) to 1.8 min (24 k-points, 9 steps) on 16 vCPUs (Intel Xeon), summing to 4.7 min.", "r²SCAN+U single point with band energies, 3 runs (18 atoms, spin-polarised): from 27 s (3×3×3 k-mesh, bands at 16 k-points) to 59 s (108 k-points, bands at 40 k-points) on 16 vCPUs (Intel Xeon), summing to 2.0 min.", "r²SCAN+U+SOC single point with band energies, 2 runs (18 atoms, 3×3×3 k-mesh): 2.7 min (bands at 16 k-points) and 8.1 min (with a search for the band edges over many further k-points) on 16 vCPUs (Intel Xeon).", "Together these used 8.6 vCPU-hours."]}}